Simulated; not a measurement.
{"title": "A matched pair for the selective deposition of Mo: MoO₂Cl₂, with EtOH as the inhibitor, on Mo(110) and on ZrO₂", "precursor": "MoO₂Cl₂ [dichlorodioxomolybdenum]", "inhibitor": "EtOH [ethanol]", "co-reactant": "H₂ [hydrogen]", "series": ["Selective deposition: MoO₂Cl₂ [dichlorodioxomolybdenum], after each inhibitor, on two surfaces. The first is bare Mo(110), and the second is hydroxylated monoclinic ZrO₂(-111), with 4.5 bridging OH per nm²", "Selective deposition: MoO₂Cl₂ [dichlorodioxomolybdenum], after EtOH [ethanol], on two surfaces. The first is bare Mo(110), and the second is each member in turn"], "method": "Plane-wave PAW DFT, on periodic slabs. Learned potentials quenched any glass and proposed the poses and paths, and r²SCAN+rVV10 refined the lowest, so it gives the structures, bond lengths and charges. The other functionals' energies are single points on those structures, with hybrids only where the slab has a gap. A lower pose or path may exist, and only a few sorts of first reaction were searched. On a layer those were up to three sorts at what is left of the surface, and one attack on the inhibitor.", "known_errors": "Such calculations failed our test of whether they predict a measured selectivity. A kinetic rule, which we fixed beforehand, turned their energies into a call of growth on one surface, on the other, or with no selectivity. It was right for 22 of 50 published cases (44%), where always saying “no selectivity” is right for 25. Of the 25 selective cases it got 6 and had 3 backwards, and it called 9 of the other 25 selective. Where all the functionals agreed it was right for 19 of 38. On 24 further cases it got 11, as does that same guess. This tests the slabs, the energies and that rule together, and says nothing of any one energy's accuracy. The simpler comparisons of rates that are given here weren't tested themselves, and neither they nor the methods' agreement should be read as a forecast of whether or where a film grows. Each surface is one small, ideal patch, which is taken to stay as it is. A rate is that of the most reactive site that was found, however scarce, so a face with few such sites can seem as reactive as one with many. Steps, grain boundaries, dirt, later reactions, the precursor's decomposition in the gas and the growth of nuclei are left out, so a ratio of first steps' rates isn't a film's selectivity. This method's transition states missed our check against measurements: r²SCAN+rVV10 put 18 of 19, mostly of small molecules on silicon and metals, lower against the gas than experiments do, and was off by 0.38 eV on average (76% of their mean size, or 3.7 decades in a rate at 250 °C), and rev-vdW-DF2 by 0.30 eV (59%). A second check judged r²SCAN+rVV10's mean errors by pass marks that we fixed beforehand. Its measurements are mostly of small molecules, and its desorptions mostly of weakly bound ones, near 200 K. The 55 free-energy barriers to desorption from metals were 22% off, mostly too high, which passes, but is no better than guessing one value for all (rev-vdW-DF2 was 30% off, mostly too low, and misses). Without Au and Ag r²SCAN+rVV10's error is 32%, which would miss. The 31 on bare oxides and graphite were 18% off, which passes (rev-vdW-DF2 was 29% off, and misses). The 20 prefactors of desorption were 1.5 decades off, mostly too high, which only just passes, but is no better than guessing one value for all. The 16 free-energy barriers to a first reaction on metals were 26% off, mostly too low, which misses (rev-vdW-DF2 was 26% off, mostly too low, and misses). The 14 free-energy barriers to a layer's decomposition on metals were 51% off, mostly too high, which misses, and is no better than guessing one value for all (rev-vdW-DF2 was 50% off, and misses). The worst was four times too high, in a perfect layer that left its fragments no free site, and 3 more layers gave no value. The 10 chances that a precursor reacts at a collision were 4.2 decades off, too high in 8, which misses, and is no better than guessing one value for all (rev-vdW-DF2 was 4.0 decades off, too high in 8, and misses). About half of those references are our estimates from the dose that saturates a face, whereas the calculation is for its best site. The 12 chances that H₂ or CH₄ reacts at a collision with a metal were 1.6 decades off, too high in 12, which passes (rev-vdW-DF2 was 1.0 decades off, too high in 10, and passes). The 43 full layers' densities were 27% off, which misses. On metals the outcome was right for 42 of 43 molecules that react on heating, and 18 of 27 that leave whole, which misses. Another 5 of its slowest cases hadn't ended. No rate was checked for a precursor of Mo, Ru or Hf, on a native oxide, or for any precursor on a layer.", "definitions": "Energies are electronic ones, in eV, with no zero-point term. A binding energy, a top and a reaction energy count from the surface and the molecule apart, and are negative where they lie lower. A reaction's top is its highest saddle, or what stands in for one, and its products may lie higher still. Its barrier is that top above the whole molecule's bound state, as it's given. No barrier was searched between that state and the gas or a path's start, so the desorption barrier is taken as the binding's size. A reaction's values are those of the site where its path was followed, and its product may lie lower at another. A table of the fastest reaction's rates takes each method's own fastest at each temperature. But on a layer each reaction's way in from the gas was followed too, and gives the top where it's the harder step. A layer's loss counts from the intact layer, with any co-reactant apart. It's that of one of the better-held molecules, so a weaker one may go sooner, and the last ones later. A method that has no value for it is given r²SCAN+rVV10's in the fates. Those and the uptakes are a freshly dosed layer's, before any co-reactant. A star marks what is bound to the surface, and ·H a molecule or ligand that has taken up a hydrogen.", "rates": {"about": "Rates are by transition-state theory, from each named method's energies on r²SCAN+rVV10's structures, with a value for each temperature. The spread is the range of the methods' logarithms. rev-vdW-DF2 and optB88-vdW are close kin, so their agreement shows little. Gases are ideal, with their translation, rigid rotation, symmetry number and spin. Calculated vibrations are r²SCAN+rVV10's harmonic ones, of the whole molecule and of the surface's light atoms that it engages. A small imaginary one counts as real, and any under 50 cm⁻¹ is raised to that. Vibrations from the clean face are r²SCAN+rVV10's harmonic ones for the same sort of state without the inhibitor, so they leave out any entropy that crowding takes. Estimated vibrations come from a rule of ours, which turns a gas's rigid motions into soft vibrations and is fitted to calculated ones, so their prefactors are only typical ones. On 919 calculated states, most of them outside that fit, it misses the free energy's thermal part by 12% on average (about 13-fold in a rate at 280 °C), and by far more with bulky ligands, so it's shifted to match a like calculated state where there is one. Every site is taken to cover 0.2 nm², to match the calculated one, to ignore its neighbours and to trap each molecule that strikes it while it's empty. Desorption follows from that by detailed balance. “At once” marks a constant over kT/h, about 10¹³ s⁻¹, where this theory fails and no spread is given. A reaction's rate is how fast an unreacted site is converted for good, if that were its only reaction. A product can fall back until its by-product leaves, or until a further step uses it up, which is assumed to take a second. Only the time that a site spends unreacted is counted, unless a reaction's note says otherwise, so a rate can exceed that step's. A reaction with no barrier, whose product lies below the bound molecule, is taken straight from the gas, with no wait as that molecule, so its rate is an upper limit. A layer's group that leaves as a molecule counts as lost only once it's in the gas. An H atom that splits off an arriving molecule on a metal is assumed not to return. The rate includes the wait for a molecule, so it can't exceed the collisions, and methods that all reach that limit may still differ on the barrier. Tunnelling, other conformers and a weakly bound molecule's free gliding are left out, so the spread isn't the whole error. These are single steps on an ideal face, and not rates of growth.", "celsius": [250, 400, 550], "pressures_Pa": {"precursor": 10, "inhibitor": 100, "co-reactant": 100}}, "surfaces": {"Mo(110)": {"is": "bare Mo(110)", "work_function_eV": {"r²SCAN+rVV10": 4.74}}, "ZrO₂": {"is": "hydroxylated monoclinic ZrO₂(-111), with 4.5 bridging OH per nm²", "note": "Every OH bridges two Zr, whereas half of those on the like face of HfO₂ are terminal, so the two differ in their sites as well as their cation.", "slab's_band_edges_from_the_vacuum_eV": {"r²SCAN+rVV10": {"highest_filled": -6.52, "lowest_empty": -2.09}, "HSE06-D3(BJ)": {"highest_filled": -7.22, "lowest_empty": -1.67}}}}, "precursor_on_the_clean_surfaces": {"Mo(110)": {"cell": "1.12 nm², 64 atoms before the gas, 3×3 k-points and 540 eV", "doubts": ["Some of these results are doubtful; see the notes after them."], "whole_molecule": {"held_by": "4 bonds between its Mo and the face's Mo, 4 bonds between its O and the face's Mo and 5 bonds between its Cl and the face's Mo", "shortest_distances_Å": {"its Mo to the face's Mo": 2.39, "its O to the face's Mo": 1.91, "its Cl to the face's Mo": 2.51}, "its_most_stretched_bond": "Mo–Cl, by 27%", "bader_charge_of_the_bound_molecule_e": -2.42, "binding_energy_eV": {"r²SCAN+rVV10": -5.06, "rev-vdW-DF2": -4.54, "optB88-vdW": -4.52, "spread": "0.54 eV (11%)"}, "vibrations": "calculated", "desorption": {"log10_prefactor_per_second_at_400_C": 17.6, "log10_rate_constant_per_second": {"r²SCAN+rVV10": [-30.1, -19.5, -12.7], "rev-vdW-DF2": [-25.1, -15.5, -9.5], "optB88-vdW": [-24.9, -15.4, -9.4], "spread": [5.2, 4.1, 3.3]}}}, "fastest_reaction_by_r²SCAN+rVV10_at_400_C": {"equation": "MoO₂Cl₂ → MoO₂Cl* + Cl*", "doubts": ["Some of these results are doubtful; see the notes after them."], "sort": "scission of its Mo–Cl bond", "bader_charge_of_the_gas's_atoms_at_its_end_e": -2.71, "vibrations": "calculated", "notes_on_the_results": {"doubts": ["No barrier was found on the path to its product, so its rate is an upper limit.", "Its reaction energy is that of a lower form of the product, to which no way was calculated."]}}, "other_reactions": [{"equation": "MoO₂Cl₂ → MoOCl* + O* + Cl*, in which further bonds part too", "doubts": ["Some of these results are doubtful; see the notes after them."], "notes_on_the_results": {"doubts": ["Another proposed path, which might be lower, came to nothing in DFT.", "One of its bonds parts where no saddle was located, so its saddle is that of another stage.", "Bonds other than its own changed too, and the energies include that."]}}], "notes_on_the_results": {"doubts": ["The bound molecule has a bond far longer than in the gas (Mo–Cl, by 27%), so it's only loosely called whole.", "The single point of the bound molecule has a force of 0.18 eV/Å, where the run that made its structure had 0.02. That run had no spin, and the single point has moments."]}}, "ZrO₂": {"cell": "1.33 nm², 126 atoms before the gas, 1×1 k-points and 540 eV", "doubts": ["Some of these results are doubtful; see the notes after them."], "whole_molecule": {"held_by": "2 bonds between its Mo and the face's O, 1 bond between its O and the face's Zr, 1 bond between its Cl and the face's Zr, 1 hydrogen bond between its O and the face's H and 1 hydrogen bond between its Cl and the face's H", "shortest_distances_Å": {"its Mo to the face's O": 2.0, "its O to the face's Zr": 2.25, "its Cl to the face's Zr": 2.89}, "its_most_stretched_bond": "Mo–Cl, by 14%", "bader_charge_of_the_bound_molecule_e": -0.31, "binding_energy_eV": {"r²SCAN+rVV10": -2.68, "rev-vdW-DF2": -2.22, "optB88-vdW": -2.38, "HSE06-D3(BJ)": -2.89, "ωB97M-V": -2.69, "spread": "0.67 eV (25%)"}, "vibrations": "calculated", "desorption": {"log10_prefactor_per_second_at_400_C": 17.7, "log10_rate_constant_per_second": {"r²SCAN+rVV10": [-6.8, -1.3, 2.1], "rev-vdW-DF2": [-2.5, 2.1, 4.9], "optB88-vdW": [-4.0, 0.9, 3.9], "HSE06-D3(BJ)": [-8.9, -2.9, 0.8], "ωB97M-V": [-6.9, -1.4, 2.1], "spread": [6.4, 5.0, 4.1]}}}, "fastest_reaction_by_r²SCAN+rVV10_at_400_C": {"equation": "O–H* + MoO₂Cl₂ → O–MoO₂Cl* + HCl", "doubts": ["Some of these results are doubtful; see the notes after them."], "sort": "exchange of its Cl with the face's O–H", "lengths_at_its_top_Å": {"O–H, parting": 0.98, "H–Cl, forming": 2.21, "Mo–O, forming": 2.03}, "reaction_energy_with_the_by_product_in_the_gas_eV": {"r²SCAN+rVV10": -1.97, "rev-vdW-DF2": -1.67, "optB88-vdW": -1.77, "HSE06-D3(BJ)": -2.13, "ωB97M-V": -1.94, "spread": "0.46 eV (23%)"}, "desorption_barrier_of_the_by_product_eV": {"r²SCAN+rVV10": 0.67, "rev-vdW-DF2": 0.58, "optB88-vdW": 0.64, "HSE06-D3(BJ)": 0.68, "ωB97M-V": 0.59, "spread": "0.10 eV (15%)"}, "vibrations": "calculated", "log10_prefactor_per_second_at_400_C": 12.3, "notes_on_the_results": {"doubts": ["One of its bonds parts where no saddle was located, so its saddle is that of another stage."]}}, "other_reactions": [{"equation": "MoO₂Cl₂ → MoO₂Cl* + Cl*", "notes_on_the_results": {"doubts": ["At 400 °C its product mostly falls back."]}}, {"equation": "O–H* + MoO₂Cl₂ → O–MoOCl₂(OH)*", "notes_on_the_results": {"doubts": ["At 400 °C its product mostly falls back."]}}], "notes_on_the_results": {"doubts": ["The face has rearranged under the bound molecule, in that 1 of its Zr–O bonds parted. The binding includes that, and no barrier to it was searched for."]}}}, "inhibitor_on_the_clean_surfaces": {"Mo(110)": {"cell": "1.12 nm², 64 atoms before the gas, 3×3 k-points and 540 eV", "whole_molecule": {"held_by": "2 bonds between its O and the face's Mo", "shortest_distances_Å": {"its O to the face's Mo": 2.36}, "its_most_stretched_bond": "C–O, by 3%", "bader_charge_of_the_bound_molecule_e": -0.04, "binding_energy_eV": {"r²SCAN+rVV10": -1.08, "rev-vdW-DF2": -0.92, "optB88-vdW": -0.96, "spread": "0.16 eV (15%)"}, "vibrations": "calculated", "desorption": {"log10_prefactor_per_second_at_400_C": 16.4, "log10_rate_constant_per_second": {"r²SCAN+rVV10": [7.1, 9.2, 10.5], "rev-vdW-DF2": [8.7, 10.4, 11.5], "optB88-vdW": [8.4, 10.2, 11.3], "spread": [1.6, 1.2, 1.0]}}}, "fastest_reaction_by_r²SCAN+rVV10_at_400_C": {"equation": "EtOH → OEt* + H*, by O–H scission", "sort": "scission of its O–H bond", "lengths_at_its_top_Å": {"O–H, parting": 1.18}, "bader_charge_of_the_gas's_atoms_at_its_end_e": -1.13, "reaction_energy_eV": {"r²SCAN+rVV10": -2.75, "rev-vdW-DF2": -2.48, "optB88-vdW": -2.53, "spread": "0.27 eV (10%)"}, "vibrations": "calculated", "log10_prefactor_per_second_at_400_C": 13.1}, "other_reactions": [{"equation": "EtOH → C₂H₅O* + H*, by C–H scission", "r²SCAN+rVV10": {"reaction_energy_eV": -1.66}}]}, "ZrO₂": {"cell": "1.33 nm², 126 atoms before the gas, 1×1 k-points and 540 eV", "doubts": ["Some of these results are doubtful; see the notes after them."], "whole_molecule": {"held_by": "1 bond between its O and the face's Zr and 1 hydrogen bond between its H and the face's O", "shortest_distances_Å": {"its O to the face's Zr": 2.24, "its H to the face's O": 1.48}, "its_most_stretched_bond": "O–H, by 9%", "bader_charge_of_the_bound_molecule_e": 0.0, "binding_energy_eV": {"r²SCAN+rVV10": -1.38, "rev-vdW-DF2": -1.24, "optB88-vdW": -1.33, "HSE06-D3(BJ)": -1.44, "ωB97M-V": -1.35, "spread": "0.20 eV (14%)"}, "vibrations": "calculated", "desorption": {"log10_prefactor_per_second_at_400_C": 16.9, "log10_rate_constant_per_second": {"r²SCAN+rVV10": [4.5, 7.3, 9.0], "rev-vdW-DF2": [5.9, 8.4, 9.9], "optB88-vdW": [5.0, 7.7, 9.3], "HSE06-D3(BJ)": [4.0, 6.9, 8.7], "ωB97M-V": [4.8, 7.6, 9.2], "spread": [1.9, 1.5, 1.2]}}}, "fastest_reaction_by_r²SCAN+rVV10_at_400_C": {"equation": "OH* + EtOH → OEt* + H₂O", "doubts": ["Some of these results are doubtful; see the notes after them."], "sort": "condensation of its O–H with the face's O–H group", "reaction_energy_with_the_by_product_in_the_gas_eV": {"r²SCAN+rVV10": -0.1, "rev-vdW-DF2": -0.11, "optB88-vdW": -0.17, "HSE06-D3(BJ)": -0.19, "ωB97M-V": -0.09, "spread": "0.10 eV (100%)"}, "desorption_barrier_of_the_by_product_eV": {"r²SCAN+rVV10": 1.33, "rev-vdW-DF2": 1.18, "optB88-vdW": 1.22, "HSE06-D3(BJ)": 1.27, "ωB97M-V": 1.3, "spread": "0.15 eV (11%)"}, "vibrations": "calculated", "notes_on_the_results": {"doubts": ["No barrier was found on the path to its product, so its rate is an upper limit."]}}, "other_reactions": [{"equation": "EtOH → OEt* + H*, by O–H scission", "doubts": ["Some of these results are doubtful; see the notes after them."], "r²SCAN+rVV10": {"reaction_energy_eV": -1.0}, "notes_on_the_results": {"doubts": ["At 400 °C its product mostly falls back.", "Another proposed path, which might be lower, came to nothing in DFT."]}}], "notes_on_the_results": {"doubts": ["The face has rearranged under the bound molecule, in that 1 of its Zr–O bonds parted. The binding includes that, and no barrier to it was searched for."]}}}, "inhibitor_layers": {"Mo(110)": {"form": "a layer of C₂H₅O from EtOH, held by O–Mo bonds (EtOH → C₂H₅O* + ½ H₂)", "molecules_in_the_cell": 9, "molecules_per_nm2": 5.9, "height_Å": 4.6, "bonds_to_the_face": {"O–Mo": {"for_each_molecule": 2.9, "mean_Å": 2.21}}, "share_of_the_face_hidden_from_above": 0.95, "widest_opening_from_above_Å": 1.1, "widest_opening_with_one_missing_Å": 2.2, "energy_of_adding_the_first_eV": {"r²SCAN+rVV10": -2.02, "rev-vdW-DF2": -1.87, "optB88-vdW": -1.95, "spread": "0.15 eV (7%)"}, "loss_by_heat": {"equation": "C₂H₅O* → C₂H₅* + O*", "doubts": ["Some of these results are doubtful; see the notes after them."], "reaction_energy_eV": {"r²SCAN+rVV10": -0.83, "rev-vdW-DF2": -0.69, "optB88-vdW": -0.66, "spread": "0.17 eV (20%)"}, "vibrations": "calculated and estimated", "log10_rate_of_crossing_its_top_per_molecule_per_second": {"r²SCAN+rVV10": [4.6, 6.6, 7.9], "rev-vdW-DF2": [5.2, 7.1, 8.3], "optB88-vdW": [5.3, 7.2, 8.3], "spread": [0.7, 0.6, 0.4]}, "notes_on_the_results": {"doubts": ["In C₂H₅O* → C₂H₅* + O* nothing was followed to the gas. Its products were reached by no joined path, and may still lie far above their lowest places. So the molecule may decompose nearly as fast as it crosses that top.", "Its reaction energy is that of a lower form of the product, to which no way was calculated.", "The layer is crowded, in that its weakest molecule gains 1.0 eV less than a lone one in r²SCAN+rVV10. Any one molecule's loss can relieve that, so a fast loss may only thin the layer."]}}}, "ZrO₂": {"form": "a layer of C₂H₅O from EtOH, held by O–Zr bonds, in place of some of the face's OH (EtOH + OH* → C₂H₅O* + H₂O)", "molecules_in_the_cell": 6, "molecules_per_nm2": 4.5, "height_Å": 3.0, "bonds_to_the_face": {"O–Zr": {"for_each_molecule": 1.8, "mean_Å": 2.23}}, "share_of_the_face_hidden_from_above": 0.75, "widest_opening_from_above_Å": 2.5, "widest_opening_with_one_missing_Å": 3.4, "energy_of_adding_the_first_eV": {"r²SCAN+rVV10": -0.2, "rev-vdW-DF2": -0.17, "optB88-vdW": -0.24, "HSE06-D3(BJ)": -0.24, "ωB97M-V": -0.22, "spread": "0.07 eV (35%)"}, "loss_by_heat": {"equation": "C₂H₅O* → C₂H₄ + O* + H*", "reaction_energy_with_the_by_product_in_the_gas_eV": {"r²SCAN+rVV10": 1.34, "rev-vdW-DF2": 1.24, "optB88-vdW": 1.33, "HSE06-D3(BJ)": 1.36, "ωB97M-V": 1.32, "spread": "0.12 eV (9%)"}, "vibrations": "calculated", "log10_rate_per_molecule_per_second": {"r²SCAN+rVV10": [-3.0, 0.5, 2.8], "rev-vdW-DF2": [-3.0, 0.5, 2.8], "optB88-vdW": [-3.2, 0.4, 2.7], "HSE06-D3(BJ)": [-3.1, 0.5, 2.8], "ωB97M-V": [-3.8, -0.1, 2.3], "spread": [0.8, 0.6, 0.5]}}, "loss_by_H₂": {"equation": "C₂H₅O* + H₂ → EtOH + H*", "reaction_energy_with_the_by_product_in_the_gas_eV": {"r²SCAN+rVV10": 2.04, "rev-vdW-DF2": 1.92, "optB88-vdW": 2.1, "HSE06-D3(BJ)": 1.9, "ωB97M-V": 2.07, "spread": "0.20 eV (10%)"}, "vibrations": "calculated", "log10_rate_per_molecule_per_second": {"r²SCAN+rVV10": [-11.9, -7.5, -4.8], "rev-vdW-DF2": [-10.7, -6.7, -4.5], "optB88-vdW": [-12.5, -7.9, -5.2], "HSE06-D3(BJ)": [-10.5, -6.5, -4.2], "ωB97M-V": [-12.1, -7.8, -5.4], "spread": [2.0, 1.4, 1.2]}}}}, "precursor_on_a_full_layer": {"Mo(110)": {"note": "These take the layer as given, though r²SCAN+rVV10 doesn't show it to stay at 250 or 400 or 550 °C.", "cell": "1.54 nm², with 160 atoms in the slab and its layer, 2×2 k-points and a cutoff of 540 eV", "doubts": ["Some of these results are doubtful; see the notes after them."], "whole_molecule": {"held_by": "the charge that it has traded with the surface, with no bond or hydrogen bond, going by distances", "shortest_distances_Å": {"its O to an inhibitor's H": 2.4}, "height_of_its_Mo_above_the_undisturbed_layer's_highest_heavy_atom_Å": 2.3, "bader_charge_of_the_bound_molecule_e": -0.66, "binding_energy_eV": {"r²SCAN+rVV10": -1.24, "rev-vdW-DF2": -1.04, "optB88-vdW": -1.24, "spread": "0.20 eV (16%)"}, "vibrations": "estimated", "desorption": {"log10_prefactor_per_second_at_400_C": 16.4, "log10_rate_constant_per_second": {"r²SCAN+rVV10": [5.8, 8.2, 9.7], "rev-vdW-DF2": [7.8, 9.7, 10.9], "optB88-vdW": [5.9, 8.3, 9.7], "spread": [2.0, 1.5, 1.2]}}}, "notes_on_the_results": {"doubts": ["The whole precursor binds more strongly once it has entered between the inhibitors, which is listed as a reaction.", "The bound precursor is partly or wholly an ion, with no bond to the face or the layer. Such ions repel, so this binding holds only for about one to a cell, and doesn't show that they would fill the sites. No hybrid checked that transfer of charge, which semilocal functionals tend to overstate."]}}, "ZrO₂": {"note": "These take the layer as given, though r²SCAN+rVV10 doesn't show it to stay at 400 or 550 °C.", "cell": "1.33 nm², with 162 atoms in the slab and its layer, 1×1 k-points and a cutoff of 540 eV", "doubts": ["Some of these results are doubtful; see the notes after them."], "not_searched": ["The layer leaves no site for exchange of its Cl with the face's O–H.", "The clean face's reaction O–H* + MoO₂Cl₂ → O–MoOCl₂(OH)* wasn't searched here.", "The clean face's reaction MoO₂Cl₂ → MoO₂Cl* + Cl* wasn't searched here."], "whole_molecule": {"held_by": "bonding of its Mo to the face's O, bonding of its O to the face's Zr, bonding of its Cl to the face's Zr and bonding of its Mo to an inhibitor's O", "shortest_distances_Å": {"its Cl to the face's Zr": 2.68, "its O to the face's Zr": 2.25, "its Mo to the face's O": 2.01}, "height_of_its_Mo_above_the_undisturbed_layer's_highest_heavy_atom_Å": -1.4, "bader_charge_of_the_bound_molecule_e": -0.29, "binding_energy_eV": {"r²SCAN+rVV10": -1.98, "rev-vdW-DF2": -1.45, "optB88-vdW": -1.68, "HSE06-D3(BJ)": -2.08, "ωB97M-V": -2.13, "spread": "0.68 eV (34%)"}, "vibrations": "estimated", "desorption": {"log10_prefactor_per_second_at_400_C": 18.7, "log10_rate_constant_per_second": {"r²SCAN+rVV10": [0.3, 4.4, 7.0], "rev-vdW-DF2": [5.3, 8.3, 10.2], "optB88-vdW": [3.1, 6.6, 8.8], "HSE06-D3(BJ)": [-0.7, 3.6, 6.3], "ωB97M-V": [-1.2, 3.2, 6.0], "spread": [6.5, 5.1, 4.2]}}}, "fastest_reaction_by_r²SCAN+rVV10_at_400_C": {"equation": "[C₂H₅O]* + MoO₂Cl₂ → Cl* + [C₂H₅O]MoO₂Cl, where the inhibitor's group is in square brackets", "doubts": ["Some of these results are doubtful; see the notes after them."], "sort": "an attack at the O that anchors the inhibitor, with a ligand going to the face's Zr", "reaction_energy_with_the_by_product_in_the_gas_eV": {"r²SCAN+rVV10": -0.39, "rev-vdW-DF2": -0.34, "optB88-vdW": -0.29, "HSE06-D3(BJ)": -0.41, "ωB97M-V": -0.41, "spread": "0.12 eV (31%)"}, "vibrations": "estimated", "notes_on_the_results": {"doubts": ["Its energy rises all the way to its products, with no transition state.", "The surface without what leaves was built afresh from the undisturbed layer, which gave a lower form than the search's own. No path to that form was searched.", "In the learned potential its products didn't keep the equation's bonds while they lay together on the surface, so only their energy apart is given.", "Other bonds changed too, or an inhibitor was pushed up, and the energies include that."]}}, "notes_on_the_results": {"doubts": ["Other bonds changed too, or an inhibitor was pushed up, and the energies include that."]}}}, "precursor_on_a_layer_with_one_molecule_missing": {"Mo(110)": {"note": "These take the layer as given, though r²SCAN+rVV10 doesn't show it to stay at 250 or 400 or 550 °C.", "cell": "1.54 nm², with 152 atoms in the slab and its layer, 2×2 k-points and a cutoff of 540 eV", "not_searched": ["No further reaction was searched, since in the learned potential the precursor reacts freely with the face itself."], "whole_molecule": {"held_by": "bonding of its Mo to the face's Mo, bonding of its O to the face's Mo and bonding of its Cl to the face's Mo", "shortest_distances_Å": {"its Mo to the face's Mo": 2.52, "its O to the face's Mo": 2.0}, "height_of_its_Mo_above_the_undisturbed_layer's_highest_heavy_atom_Å": -1.9, "bader_charge_of_the_bound_molecule_e": -1.97, "binding_energy_eV": {"r²SCAN+rVV10": -4.48, "rev-vdW-DF2": -3.81, "optB88-vdW": -3.86, "spread": "0.67 eV (15%)"}, "vibrations": "estimated", "desorption": {"log10_prefactor_per_second_at_400_C": 18.2, "log10_rate_constant_per_second": {"r²SCAN+rVV10": [-23.9, -14.5, -8.6], "rev-vdW-DF2": [-17.5, -9.5, -4.5], "optB88-vdW": [-18.0, -9.9, -4.8], "spread": [6.4, 5.0, 4.1]}}}, "fastest_reaction_by_r²SCAN+rVV10_at_400_C": {"equation": "MoO₂Cl₂ → MoO₂Cl* + Cl*", "doubts": ["Some of these results are doubtful; see the notes after them."], "sort": "scission of its Mo–Cl bond", "lengths_at_its_top_Å": {"Mo–Cl, parting": 2.79}, "reaction_energy_eV": {"r²SCAN+rVV10": -4.56, "rev-vdW-DF2": -3.88, "optB88-vdW": -3.91, "spread": "0.68 eV (15%)"}, "vibrations": "from the clean face and estimated", "log10_prefactor_per_second_at_400_C": 13.2, "notes_on_the_results": {"doubts": ["By r²SCAN+rVV10 at 400 °C its product mostly falls back, so its rate rests on the assumed further step, and would be higher if that is quicker, as when its parts move apart on the metal or one of them desorbs.", "Its saddle wasn't followed down to the reactants and the products.", "The search met a form of the layer that lies 0.16 eV below the one that it was given, and its energies count from that."]}}, "notes_on_the_results": {"doubts": ["The search met a form of the layer that lies 0.16 eV below the one that it was given, and its energies count from that."]}}, "ZrO₂": {"note": "These take the layer as given, though r²SCAN+rVV10 doesn't show it to stay at 400 or 550 °C.", "cell": "1.33 nm², with 156 atoms in the slab and its layer, 1×1 k-points and a cutoff of 540 eV", "doubts": ["Some of these results are doubtful; see the notes after them."], "not_searched": ["The clean face's reaction O–H* + MoO₂Cl₂ → O–MoOCl₂(OH)* wasn't searched here.", "The clean face's reaction MoO₂Cl₂ → MoO₂Cl* + Cl* wasn't searched here."], "whole_molecule": {"held_by": "bonding of its Mo to the face's O, bonding of its O to the face's Zr, bonding of its Cl to the face's Zr and bonding of its Mo to an inhibitor's O", "shortest_distances_Å": {"its Cl to the face's Zr": 2.69, "its O to the face's Zr": 2.25, "its Mo to the face's O": 2.02}, "height_of_its_Mo_above_the_undisturbed_layer's_highest_heavy_atom_Å": -1.3, "bader_charge_of_the_bound_molecule_e": -0.28, "binding_energy_eV": {"r²SCAN+rVV10": -2.21, "rev-vdW-DF2": -1.69, "optB88-vdW": -1.91, "HSE06-D3(BJ)": -2.33, "ωB97M-V": -2.36, "spread": "0.67 eV (30%)"}, "vibrations": "estimated", "desorption": {"log10_prefactor_per_second_at_400_C": 18.7, "log10_rate_constant_per_second": {"r²SCAN+rVV10": [-2.0, 2.6, 5.5], "rev-vdW-DF2": [3.0, 6.5, 8.7], "optB88-vdW": [0.9, 4.9, 7.4], "HSE06-D3(BJ)": [-3.2, 1.7, 4.8], "ωB97M-V": [-3.5, 1.5, 4.6], "spread": [6.5, 5.0, 4.1]}}}, "other_reactions": [{"equation": "[C₂H₅O]* + MoO₂Cl₂ → Cl* + [C₂H₅O]MoO₂Cl, where the inhibitor's group is in square brackets", "doubts": ["Some of these results are doubtful; see the notes after them."], "r²SCAN+rVV10": {"reaction_energy_with_the_by_product_in_the_gas_eV": -0.39}, "notes_on_the_results": {"doubts": ["It rises to its products, with no saddle.", "Its product is a lower form that another search met, perhaps at another place, and no path to that form was searched.", "In the learned potential its products didn't keep the equation's bonds while they lay together on the surface, so only their energy apart is given.", "Other bonds changed too, or an inhibitor was pushed up, and the energies include that."]}}], "notes_on_the_results": {"doubts": ["Other bonds changed too, or an inhibitor was pushed up, and the energies include that."]}}}, "comparison": {"about": "These are calculated steps on ideal slabs, and no forecast of whether or where a film grows, even where the methods agree. A rule that we built on such steps called 22 of 50 published cases of selective deposition rightly (44%), where always saying “no selectivity” gets 25. What follows comes from the same states as the rates above. The precursor's uptake is how often an empty site gains it for at least a second. Where the bound molecule stays that long, every collision is assumed to count, less any that a calculated saddle before that state turns back. Otherwise it's the collisions times the chance of its likeliest reaction that leaves its central atom there. It has a range where a product can fall back or carry that atom off, or where the whole molecule, if it ignored its neighbours, would fill most sites but leaves within a second, as the further step that uses that state up takes a second or no time. Where r²SCAN+rVV10 has a by-product leave within that second, its calculated exit is the further step, and gives no range. By our own criterion the inhibitor stays where a lone molecule takes the layer's form within 100 s at 100 Pa, and then can't return to the gas within a second. A form that loses an H to a metal, or an acidic one to a bare metallic nitride's N or a metal's adsorbed O (whose hop to the metal is assumed), stays instead unless it's over 0.2 eV uphill in free energy, with that H adsorbed or gone as H₂ at 0.1 Pa, and always where we lack the H's energy. The layer is then taken to be complete, unless heat removes one of its molecules, or takes one over the top of a scission on a metal (other than a β hydrogen's), within a second, which may only thin it, and the precursor then has no rate. Nor has it where a form that wouldn't last crosses such a top, or loses one of two fragments other than H, sooner than it returns to the gas. Otherwise, where no form stays the surface is taken to be clean, though a few molecules may still break there, and where only another form does, whose layer wasn't calculated, the precursor has no rate. A layer is full by our own cut-off on what a further molecule gains, and a missing molecule's site is as it was before the inhibitor came. Further bonds, cross-links and reactions of a molecule's leftover ligands are left out, and only a few sorts of loss were searched. A form that has given off a by-product is assumed not to return, though on a hydroxylated oxide it might, by taking a neighbouring OH's proton.", "the_inhibitor's_fate": {"Mo(110)": {"r²SCAN+rVV10": ["thins or decomposes", "thins or decomposes", "thins or decomposes"], "rev-vdW-DF2": ["thins or decomposes", "thins or decomposes", "thins or decomposes"], "optB88-vdW": ["thins or decomposes", "thins or decomposes", "thins or decomposes"]}, "ZrO₂": {"r²SCAN+rVV10": ["stays", "thins or decomposes", "thins or decomposes"], "rev-vdW-DF2": ["stays", "thins or decomposes", "thins or decomposes"], "optB88-vdW": ["stays", "thins or decomposes", "thins or decomposes"], "HSE06-D3(BJ)": ["stays", "thins or decomposes", "thins or decomposes"], "ωB97M-V": ["stays", "stays", "thins or decomposes"]}}, "log10_of_the_precursor's_uptake_on_Mo(110)_over_that_on_ZrO₂": {"without the inhibitor": {"r²SCAN+rVV10": [0.0, 0.0, 0.0], "rev-vdW-DF2": [0.0, 0.0, 0.0], "optB88-vdW": [0.0, 0.0, 0.0], "spread": [0.0, 0.0, 0.0]}}, "at_400_C": {"the inhibitor": "By r²SCAN+rVV10, on Mo(110) the inhibitor thins or decomposes, and on ZrO₂ it thins or decomposes. On Mo(110) heat breaks up a better-held molecule of the layer in very roughly 10^-7 s (C₂H₅O* → C₂H₅* + O*, -0.8 eV), though its fragments may rejoin. What that leaves can differ from the calculated gap. On ZrO₂ heat removes a better-held molecule of the layer in about 10^-1 s (C₂H₅O* → C₂H₄ + O* + H*, +1.3 eV). What that leaves can differ from the calculated gap. By ωB97M-V, on ZrO₂ it stays.", "without the inhibitor": "By r²SCAN+rVV10, on Mo(110) the precursor binds by 5.1 eV and stays, and is assumed to be taken up at every collision, which is an upper limit, as any barrier on its way in is left out. On Mo(110) its bound state already has a bond far longer than in the gas, and so is partly reacted. On ZrO₂ the precursor binds by 2.7 eV and stays, and is assumed to be taken up at every collision, which is an upper limit, as any barrier on its way in is left out. On ZrO₂ the face has to rearrange to reach its bound state. Its calculated uptake is within tenfold on the two by all 3 methods. It's over 1 s⁻¹ on both by all 3 methods."}}, "run_times": {"about": "Measured hours of all the calculations that this pair draws on, most of which other records share. A card is a GPU.", "programs": ["dft", "dft", "PET-MAD-S 1.6.0", "simple-dftd3 1.7"], "r²SCAN+rVV10": {"core_hours": 1617.53}, "rev-vdW-DF2": {"core_hours": 208.87}, "optB88-vdW": {"core_hours": 214.61}, "HSE06-D3(BJ)": {"core_hours": 162.01, "card_hours": 0.09}, "ωB97M-V": {"core_hours": 427.0, "card_hours": 0.22}, "searches, and other runs": {"core_hours": 727.3, "card_hours": 0.31}}}